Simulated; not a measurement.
{"formula": "VFe2Pd6", "space_group": "Fmmm", "property": "relaxed structure and formation energy", "method": {"name": "r²SCAN", "program": "dft", "known_error": "On magnetic metals in our tests, it missed measured formation enthalpies by 0.08 eV per atom and volumes by 2% on average. Its competing phases and elements may have used any of our builds. Put on one zero, their energies agreed within 0.13 meV per atom in nine of ten, but about one magnetic run in fifty ended in another state."}, "notes": ["A learned potential took the relaxation's first steps, and DFT finished it. No distortion of lower symmetry was looked for, except any that an order of spins or orbitals brings, so the crystal may be unstable against one.", "The hull is built from a list of measured and predicted phases of these elements, in the same method. Most of those were relaxed by a learned potential and then loosely by DFT, which in a few left the potential's cell as it was.", "In our tests the cohesive energies of 22 transition metals missed by 0.4 eV per atom on average, and a compound carries its elements' errors in proportion.", "The states at the Fermi level are averaged over about 0.1 eV.", "A label such as Pd1 counts that element's sites, in the structure's order.", "The formation energy is relative to bcc V, ferromagnetic bcc Fe and fcc Pd (ferromagnetic in r²SCAN, unlike the real metal; the moments lower that metal by about 10 meV per Pd atom).", "Our list of phases has no other structure of this formula, so none was compared.", "r²SCAN puts the magnetic metals Cr, Fe and Co too low in energy beside many of their compounds, so one that has been made can seem unstable, most of all where that element is among its competing phases. In our tests, the formation energies of CoSb, Co₂P, Zr₂Co, HfCo₂, FeGe, FeSi and Cr₃Si lay about 0.1 to 0.2 eV per atom above measured ones, but those of Pt's alloys with Cr or Fe (CrPt₃, FePt, FePt₃ and Fe₃Pt) lay about as far below.", "r²SCAN can give a metal moments that are too large, or that the real one lacks, and can choose the wrong order."], "values": {"formation_energy_eV_per_atom": -0.229, "energy_above_hull_meV_per_atom": 0, "cohesive_energy_eV_per_atom": 4.52, "band_gap_eV": 0.0, "states_at_fermi_level_per_eV_per_atom": 0.63, "unenhanced_sommerfeld_coefficient_mJ_per_K2_per_mol_of_atoms": 1.49, "density_g_per_cm3": 10.36, "volume_Å3_per_atom": 14.26, "magnetic_order": "ferrimagnetic", "kind_of_order_is_decided_in_this_method": true, "net_moment_μB_per_formula_unit": 5.67, "dimensions_of_bonding": 3, "is_polar": false, "nearest_neighbours_Å": {"Fe–Pd": 2.62, "V–Pd": 2.64}, "neighbours": {"V": "8 Pd (4 at 2.64 and 4 at 2.65 Å) and 4 Fe at 2.74 Å [cuboctahedron]", "Fe": "8 Pd (2 at 2.62, 4 at 2.63 and 2 at 2.65 Å), 2 V at 2.74 Å and 2 Fe at 2.82 Å [cuboctahedron]", "Pd1": "2 Fe at 2.62 Å, 2 V at 2.65 Å and 8 Pd (4 at 2.77, 2 at 2.82 and 2 at 2.85 Å) [cuboctahedron]", "Pd2": "3 Fe (2 at 2.63 and 1 at 2.65 Å), 1 V at 2.64 Å and 8 Pd at 2.75 to 2.86 Å [cuboctahedron]"}, "shortest_distances_of_other_pairs_Å": {"V–V": 3.9}, "lowest_mixture_of_other_formulas": [{"formula": "FePd2", "space_group": "I4/mmm", "share_of_atoms": 0.667, "formation_energy_eV_per_atom": -0.161, "structure_is_from": "Alexandria"}, {"formula": "VPd2", "space_group": "Immm", "share_of_atoms": 0.333, "formation_energy_eV_per_atom": -0.314, "structure_is_from": "the Materials Project"}], "energy_above_that_mixture_meV_per_atom": -18}, "structure": {"cell": {"a": 3.902, "b": 11.213, "c": 11.736}, "sites": [["V", "4a", 0, 0, 0], ["Fe", "8i", 0, 0, 0.3367], ["Pd", "8h", 0, 0.3407, 0], ["Pd", "16m", 0, 0.1568, 0.1675]], "relaxed_in": "r²SCAN", "before_relaxation": {"source": "a calculated one from the Alexandria database", "space_group": "Fmmm", "cell": {"a": 3.902, "b": 11.385, "c": 11.722}, "sites": [["V", "4a", 0, 0, 0], ["Fe", "8i", 0, 0, 0.335], ["Pd", "8h", 0, 0.342, 0], ["Pd", "16m", 0, 0.1573, 0.1669]]}}, "notes_on_the_results": {"notes": ["The relaxed crystal is itself among the listed phases, one from Alexandria."]}, "run_times": {"relaxation_and_ground_state": ["The learned potential PET-OMat, first guess at the structure, which DFT may not use (9 atoms): 8 s on 4 vCPUs (Intel Xeon).", "r²SCAN single point (9 atoms, 81 k-points, spin-polarised): 64 s on 4 vCPUs (Intel Xeon).", "r²SCAN relaxation, 2 runs (spin-polarised): 21 s (9 atoms, 375 k-points, 6 steps) and 2.5 min (18 atoms, 168 k-points, 9 steps) on 16 vCPUs (Intel Xeon).", "r²SCAN single point, 6 runs (9 atoms, light settings): from 27 s (324 k-points) to 69 s (324 k-points, spin-polarised) on 4 vCPUs (Intel Xeon), summing to 4.4 min.", "r²SCAN single point, 11 runs (spin-polarised): from 13 s (18 atoms, 160 k-points, light settings) to 94 s (18 atoms, 396 k-points) on 16 vCPUs (Intel Xeon), summing to 6.7 min.", "r²SCAN single point with band energies (9 atoms, 648 k-points, bands at 259 k-points, spin-polarised): 32 s on 16 vCPUs (Intel Xeon).", "Together these used 3.1 vCPU-hours."]}}